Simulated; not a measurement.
{"formula": "Sr4Ru3O12", "space_group": "Pmn2_1", "property": "magnetic ground state among collinear orders", "method": {"name": "r²SCAN", "program": "dft", "known_error": "On oxides and halides that come out as metals without a U in our tests, it told rightly whether a magnet has a net moment or is an antiferromagnet in 25 of 44, and gave moments to 32 of 38 that have no magnetic order. Its competing phases and elements may have used any of our builds. Put on one zero, their energies agreed within 0.13 meV per atom in nine of ten, but about one magnetic run in fifty ended in another state."}, "notes": ["The moments are spins alone, and a site's is that within a sphere whose radius is about 0.4 of its atom's shortest bond. That holds only a third to three quarters of a 4d or 5d ion's spin.", "A label such as Ru3 counts that element's sites, in the structure's order.", "The polarisation is averaged over about 0.1 eV.", "Without a U, r²SCAN can turn an insulating oxide or halide with moments into a metal.", "r²SCAN can give a metal moments that are too large, or that the real one lacks, and can choose the wrong order."], "caution": "Some of these results are doubtful; see the notes after them.", "values": {"magnetic_order": "ferrimagnetic", "kind_of_order_is_decided_in_this_method": true, "net_moment_μB_per_formula_unit": 2.37, "magnetisation_T": 0.11, "site_moments_μB": {"Ru3": 1.33, "Ru6": -1.29, "Ru4": 1.14, "Ru1": 1.08, "Ru5": 1.1, "Ru2": -1.15, "O4": 0.24, "O8": -0.29, "O5": 0.2, "O1": 0.23, "O6": 0.09, "O2": -0.04, "O3": -0.03, "O15": 0.16, "O16": -0.1, "O9": 0.17, "O10": -0.14, "O12": 0.18, "O14": 0.13}, "spin_polarisation_at_fermi_level_percent": 66, "list_of_orders_from_another_structure_or_filling": [{"order": "spins opposed in all of the Ru–Ru pairs at 3.95 Å, all at 4.01 Å and none at 5.38 Å", "energy_meV_per_magnetic_atom": -80}, {"order": "spins opposed in all of the Ru–Ru pairs at 3.95 Å, all at 4.01 Å and all at 5.38 Å", "energy_meV_per_magnetic_atom": -78}, {"order": "the ground state's order (spins opposed in 2/3 of the Ru–Ru pairs at 3.95 Å, 5/6 at 4.01 Å and half at 5.38 Å)", "energy_meV_per_magnetic_atom": -72}, {"order": "spins opposed in 2/3 of the Ru–Ru pairs at 3.95 Å, 5/6 at 4.01 Å and none at 5.38 Å", "energy_meV_per_magnetic_atom": -72}, {"order": "parallel spins", "energy_meV_per_magnetic_atom": 0}]}, "structure": {"cell": {"a": 5.489, "b": 18.2, "c": 9.719}, "sites": [["Sr", "2a", 0, 0.0024, 0], ["Sr", "2a", 0, 0.1144, 0.3082], ["Sr", "2a", 0, 0.2597, 0.6613], ["Sr", "2a", 0, 0.3808, 0.9871], ["Sr", "2a", 0, 0.4969, 0.3335], ["Sr", "2a", 0, 0.6068, 0.0103], ["Sr", "2a", 0, 0.7534, 0.6617], ["Sr", "2a", 0, 0.8852, 0.3491], ["Ru", "2a", 0, 0.0618, 0.664], ["Ru", "2a", 0, 0.1877, 0.9923], ["Ru", "2a", 0, 0.3096, 0.3275], ["Ru", "2a", 0, 0.5591, 0.662], ["Ru", "2a", 0, 0.6842, 0.3228], ["Ru", "2a", 0, 0.8127, 0.9986], ["O", "2a", 0, 0.0189, 0.4902], ["O", "2a", 0, 0.1139, 0.8483], ["O", "2a", 0, 0.2615, 0.1373], ["O", "2a", 0, 0.3618, 0.4897], ["O", "2a", 0, 0.5072, 0.8217], ["O", "2a", 0, 0.6387, 0.5107], ["O", "2a", 0, 0.7281, 0.137], ["O", "2a", 0, 0.8859, 0.8703], ["O", "4b", 0.2402, 0.6218, 0.2681], ["O", "4b", 0.2426, 0.1359, 0.0801], ["O", "4b", 0.2457, 0.2387, 0.3888], ["O", "4b", 0.2473, 0.5104, 0.5744], ["O", "4b", 0.2485, 0.7553, 0.3895], ["O", "4b", 0.2476, 0.9926, 0.2281], ["O", "4b", 0.2489, 0.374, 0.2572], ["O", "4b", 0.2491, 0.8588, 0.1094]], "relaxed_in": "r²SCAN", "starting_structure": "a calculated one from the Materials Project"}, "ground_state": {"method": "r²SCAN", "program": "dft", "energy_above_hull_meV_per_atom": 12}, "notes_on_the_results": {"notes": ["By their coarse meshes of k-points, the list's energies can be several meV off.", "The runs in the list of orders had another structure, spin state or filling of the orbitals than the ground state, so their energies don't measure the coupling of its spins.", "The crystal's relaxation moved far from the starting structure.", "The crystal's relaxation began in space group Pnma with 76 atoms in the primitive cell, and didn't keep that symmetry.", "Spins are opposed in all of the Ru3–Ru6 pairs at 3.91 Å and in all of the Ru1–Ru6 pairs at 3.92 Å. The pairs that O bridges at over 140° are Ru–O–Ru at 3.92 Å (155 to 164°) and 3.96 Å (167°), all opposed; and Ru–O–Ru at 3.98 Å (174°) and 4.01 Å (160°), all parallel.", "This is the lowest state found from 69 collinear starts. The list's distances and energies, per Ru, are from rougher runs with fewer k-points, on the structure to which parallel spins first relaxed. With the two compared states relaxed and with the full k-points, this state lies 60 meV per Ru below parallel spins. The order that is lowest in the list was relaxed too, and ended clearly higher. The list leaves out further states, from −71 up.", "Parallel spins gain 63 meV per Ru by a distortion that changes the crystal's symmetry, to which an opposed order led, and the comparison allows for that.", "The ground state's Fermi level lies about 0.3 eV below a gap of about 0.4 eV, with 4 holes between them for every 76 atoms. It isn't a half-metal: the minority spin has a gap of 0.51 eV, but the Fermi level lies 0.13 eV below it.", "The ground state leaves out spin–orbit coupling, which is strong on Ru, and can change or remove the moments, and with them the order and any gap."]}}